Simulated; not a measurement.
{"formula": "La2ZnSn", "space_group": "P2_1/m", "property": "plasma frequency and Fermi velocity", "method": {"name": "r²SCAN", "program": "The DFT code and BoltzTraP2 26.3.1", "known_error": "In our tests on 28 metals, its plasma frequencies missed the measured ones by 13% in the median and were mostly too high, most of all in the magnets Fe and FeSn, at 1.7 and 2.6 times the measured."}, "notes": ["BoltzTraP2 interpolated the bands from 2366 irreducible k-points. The sums over the Fermi surface are at 300 K, without spin–orbit coupling. The plasma frequency is Drude's, unscreened. All electrons are taken to have one mean free path λ, which isn't calculated. Correlations that make electrons heavier are left out.", "These are the figures of the magnetic order that is given, and can change much with that order.", "The remaining notes are on the crystal's structure and ground state.", "r²SCAN can give a metal moments that are too large, or that the real one lacks, and can choose the wrong order."], "values": {"plasma_frequency_eV": 1.6, "rms_fermi_velocity_1e5_m_per_s": 2.27, "resistivity_times_mean_free_path_1e-16_ohm_m2": 47.1, "lowest_plasma_frequency_eV": 0.81, "highest_plasma_frequency_eV": 2.11, "resistivity_times_mean_free_path_along_best_axis_1e-16_ohm_m2": 28.2, "resistivity_times_mean_free_path_along_worst_axis_1e-16_ohm_m2": 154}, "structure": {"cell": {"a": 6.42, "b": 4.42, "c": 9.119, "beta": 110.4}, "sites": [["La", "2e", 0.203, 0.25, 0.4164], ["La", "2e", 0.7256, 0.25, 0.9394], ["Zn", "2e", 0.153, 0.25, 0.7863], ["Sn", "2e", 0.6379, 0.25, 0.2909]], "relaxed_in": "r²SCAN", "starting_structure": "a calculated one from the Alexandria database"}, "ground_state": {"method": "r²SCAN", "program": "dft", "energy_above_hull_meV_per_atom": 53, "magnetic_order": "antiferromagnetic"}, "notes_on_the_results": {"notes": ["The plasma frequency is 2.11 eV along b, 1.61 at 2° from a and 0.81 at 2° from the normal to the ab plane, with a root mean square of 1.60. On their own k-mesh, these sums have 0.58 states per eV and atom at the Fermi level.", "The resistivity times λ is 28.2 × 10⁻¹⁶ Ω m² along b, 45.9 along a and 154 normal to the ab plane, with a harmonic mean of 47.1."]}, "run_times": {"this_property": ["r²SCAN single point with band energies, 13 runs (16 atoms, 192 k-points, spin-polarised): from 57 s (bands at 46 k-points) to 8.0 min (bands at 592 k-points) on 16 vCPUs, summing to 33 min.", "BoltzTraP2, band interpolation and Boltzmann transport, 5 runs (16 atoms): from 3 s (22 bands, 46 irreducible k-points) to 28 s (24 bands, 2,366 irreducible k-points) on 4 vCPUs (Intel Xeon), summing to 46 s.", "Together these used 8.7 vCPU-hours."]}}